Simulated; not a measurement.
{"formula": "Sc2Ni4GaSi3", "space_group": "P-4m2", "property": "relaxed structure and formation energy", "method": {"name": "r²SCAN", "program": "dft", "known_error": "On alloys and other crystals with few anions or none in our tests, it missed measured formation enthalpies by 0.05 eV per atom and volumes by 1.5% on average. Its competing phases and elements may have used any of our builds. Put on one zero, their energies agreed within 0.13 meV per atom in nine of ten, but about one magnetic run in fifty ended in another state."}, "notes": ["A learned potential took the relaxation's first steps, and DFT finished it. No distortion of lower symmetry was looked for, except any that an order of spins or orbitals brings, so the crystal may be unstable against one.", "The hull is built from a list of measured and predicted phases of these elements, in the same method. Most of those were relaxed by a learned potential and then loosely by DFT, which in a few left the potential's cell as it was.", "In our tests the cohesive energies of 22 transition metals missed by 0.4 eV per atom on average, and a compound carries its elements' errors in proportion.", "The states at the Fermi level are averaged over about 0.1 eV.", "A label such as Ni1 counts that element's sites, in the structure's order.", "Our list of phases has no other structure of this formula, so none was compared."], "values": {"formation_energy_eV_per_atom": -0.748, "energy_above_hull_meV_per_atom": 22, "cohesive_energy_eV_per_atom": 5.1, "band_gap_eV": 0.0, "states_at_fermi_level_per_eV_per_atom": 0.56, "unenhanced_sommerfeld_coefficient_mJ_per_K2_per_mol_of_atoms": 1.32, "density_g_per_cm3": 5.71, "volume_Å3_per_atom": 13.91, "magnetic_order": "none", "dimensions_of_bonding": 3, "is_polar": false, "nearest_neighbours_Å": {"Ni–Si": 2.2, "Ni–Ga": 2.33, "Sc–Ni": 2.9}, "neighbours": {"Sc": "8 Ni (4 at 2.90 and 4 at 3.04 Å), 6 Si (4 at 2.92 and 2 at 3.08 Å) and 2 Ga at 3.08 Å", "Ni1 and Ni2": "4 Si at 2.28 Å, 4 Ni at 2.70 Å and 4 Sc at 3.04 Å [distorted cuboctahedron]", "Ni3": "3 Si (1 at 2.20 and 2 at 2.33 Å), 2 Ga at 2.33 Å and 4 Sc at 2.90 Å", "Ga": "4 Ni at 2.33 Å, 4 Si at 2.70 Å and 4 Sc at 3.08 Å [distorted cuboctahedron]", "Si1": "4 Ni at 2.33 Å, 4 Ga at 2.70 Å and 4 Sc at 3.08 Å [distorted cuboctahedron]", "Si2": "5 Ni (1 at 2.20 and 4 at 2.28 Å) and 4 Sc at 2.92 Å"}, "shortest_distances_of_other_pairs_Å": {"Si–Si": 3.68, "Sc–Sc": 3.81, "Ga–Ga": 3.81}, "lowest_mixture_of_other_formulas": [{"formula": "ScNi2Si2", "space_group": "I4/mmm", "share_of_atoms": 0.558, "formation_energy_eV_per_atom": -0.806, "structure_is_from": "the Materials Project"}, {"formula": "Sc6Ni18Si11", "space_group": "Immm", "share_of_atoms": 0.244, "formation_energy_eV_per_atom": -0.768, "structure_is_from": "the Materials Project"}, {"formula": "ScNiGa2", "space_group": "Cmcm", "share_of_atoms": 0.186, "formation_energy_eV_per_atom": -0.686, "structure_is_from": "the Materials Project"}, {"formula": "Ni2Ga3", "space_group": "P-3m1", "share_of_atoms": 0.012, "formation_energy_eV_per_atom": -0.426, "structure_is_from": "the Materials Project"}], "energy_above_that_mixture_meV_per_atom": 22}, "structure": {"cell": {"a": 3.812, "c": 9.575}, "sites": [["Sc", "2g", 0, 0.5, 0.2477], ["Ni", "1a", 0, 0, 0], ["Ni", "1b", 0.5, 0.5, 0], ["Ni", "2g", 0, 0.5, 0.6395], ["Ga", "1c", 0.5, 0.5, 0.5], ["Si", "1d", 0, 0, 0.5], ["Si", "2g", 0, 0.5, 0.869]], "relaxed_in": "r²SCAN", "before_relaxation": {"source": "a calculated one from the Alexandria database", "space_group": "P-4m2", "cell": {"a": 3.851, "c": 9.614}, "sites": [["Sc", "2g", 0, 0.5, 0.2476], ["Ni", "1a", 0, 0, 0], ["Ni", "1b", 0.5, 0.5, 0], ["Ni", "2g", 0, 0.5, 0.64], ["Ga", "1c", 0.5, 0.5, 0.5], ["Si", "1d", 0, 0, 0.5], ["Si", "2g", 0, 0.5, 0.8696]]}}, "notes_on_the_results": {"notes": ["The formation energy is relative to hcp Sc (ferromagnetic in r²SCAN, unlike the real metal; the moments lower that metal by about 40 meV per Sc atom), ferromagnetic fcc Ni, α-Ga and diamond Si.", "Weak moments appear on a coarse mesh of k-points, but not on the finest."]}, "run_times": {"relaxation_and_ground_state": ["The learned potential PET-OMat, first guess at the structure, which DFT may not use (10 atoms): 12 s on 4 vCPUs (AMD EPYC).", "r²SCAN single point, 9 runs: from 9 s (10 atoms, 256 k-points, light settings) to 64 s (10 atoms, 648 k-points, spin-polarised) on 4 vCPUs (AMD EPYC), summing to 4.8 min.", "r²SCAN single point, 2 runs (20 atoms, 128 k-points, spin-polarised, light settings): 20 to 25 s each on 16 vCPUs (AMD EPYC).", "r²SCAN relaxation, 3 runs (10 atoms): from 15 s (648 k-points, 4 steps) to 19 s (256 k-points, spin-polarised, 5 steps) on 16 vCPUs (AMD EPYC), summing to 51 s.", "r²SCAN single point with band energies (10 atoms, 300 k-points, bands at 160 k-points): 12 s on 16 vCPUs (AMD EPYC).", "Together these used 49 vCPU-minutes."]}}